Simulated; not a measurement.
{"formula": "Ba5In5O12", "space_group": "P-1", "property": "Bader charges", "method": {"name": "r²SCAN, with Bader's analysis of the density", "program": "our DFT code", "known_error": "In our tests on over 100 crystals, our DFT code's and VASP's mean charges of an element differed by 0.01 e in the median, and by about 0.3 e at most, in perchlorates, where our DFT code's match a calculation with all the electrons."}, "notes": ["Sites are numbered by element in the order of the structure's list, and are given only where an element's atoms differ by 0.05 e or more.", "A Bader charge is not an oxidation state: in a salt it's usually smaller, and in an alloy it also counts how the atoms share the space.", "Our own script averages the atoms' charges, and gives any maximum of the density on a bond between two like atoms of a non-metal or metalloid to those atoms.", "Electrons between the atoms, as in an electride, count as an atom's unless the density has a maximum there."], "values": {"mean_charges_e": {"Ba": 1.54, "In": 1.72, "O": -1.36}, "charges_of_unlike_sites_e": {"In1": 1.44, "In2": 1.81, "In3": 1.77}, "mean_basin_volumes_Å3": {"Ba": 23.9, "In": 15.0, "O": 14.9}}, "structure": {"cell": {"a": 5.935, "b": 7.238, "c": 9.609, "alpha": 72, "beta": 72.67, "gamma": 88.44}, "sites": [["Ba", "1a", 0, 0, 0], ["Ba", "2i", 0.2008, 0.7876, 0.5995], ["Ba", "2i", 0.3901, 0.5988, 0.2009], ["In", "1c", 0, 0.5, 0], ["In", "2i", 0.1795, 0.2756, 0.6078], ["In", "2i", 0.4093, 0.0863, 0.2073], ["O", "1d", 0.5, 0, 0], ["O", "1g", 0, 0.5, 0.5], ["O", "2i", 0.0552, 0.9718, 0.2713], ["O", "2i", 0.1052, 0.4041, 0.7994], ["O", "2i", 0.3131, 0.2171, 0.3907], ["O", "2i", 0.3155, 0.6845, 0.9122], ["O", "2i", 0.4797, 0.1723, 0.6663]], "relaxed_in": "r²SCAN", "starting_structure": "a calculated one from the Materials Project"}, "ground_state": {"method": "r²SCAN", "program": "our DFT code", "energy_above_hull_meV_per_atom": 76, "magnetic_order": "none"}, "notes_on_the_results": {"notes": ["The remaining notes are on the crystal's structure and ground state.", "The ground state's Fermi level lies about 1.4 eV above a gap of about 0.8 eV, with 1 electron between them for every 22 atoms."]}, "run_times": {"this_property": ["Our DFT code, r²SCAN single point with Bader charges (22 atoms, 280 k-points): 43 s on 16 vCPUs (AMD EPYC)."]}}